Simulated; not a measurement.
{"material": "amorphous SiO₂/largely crystalline HfO₂ with an oxide layer of 50% Mg and 50% Po, at 10.9×10¹⁴ cations/cm²", "family": "thinner and thicker dipole layers between amorphous silica and largely crystalline hafnia", "design": {"dopant": "Mg", "codopant": "Po", "share": 50, "cations": 12}, "added_cations_1e14_per_cm2": {"Mg": 5.44, "Po": 5.44}, "method": "Learned potentials made this structure. NEP89 quenched the two films, and PET-MAD relaxed them, and then, with every mass set to 25 u, melted the middle of the stack at 5000 K, held it at 3200 K for 4.5 ps, cooled it to 1400 K in 9 ps and then to 100 K, and relaxed it. r²SCAN at 500 eV (PAW, Γ point, dipole correction) then relaxed it for up to 12 steps, towards 0.12 eV/Å. Atoms tagged 0 stayed where the potentials put them, and those tagged 2 moved as one body. The undoped stacks' and crystalline oxides' values were calculated beforehand in the DFT code, with the same PAW files. A threshold shift is the vacuum step of a blank, which is the same stack with a layer of HfO₂, less this stack's. The blank's layer has as many cations as this one. What HSE06 adds to the blank is taken from a blank with eight. No cell was tested for whether bonds still join the silica to the hafnia.", "check_against_measurements": "At this dose the method failed its check. With La, Al and Y, mean shifts from the blank were 0.37 V off, where predicting no shift gives 0.29, though the three came out in the measured order. From the stack with no layer, which wasn't the check's zero, they were 0.20 V off. The measured values were interpolated or scaled from other doses, and the other elements and quantities are unchecked at this one. Measured with Mg alone, in other stacks: −0.2 V (Ritzenthaler et al., ICICDT 2015) and −0.5 V (Sato et al., VLSI Symposium 2008), both at unknown doses. No measured shift was compared for Po.", "limits": "There is no silicon channel, gate metal or fixed charge, and the layer was put at the interface by hand. The potentials have no explicit long-range electrostatics. PET-MAD's energies favour large dipoles more than r²SCAN's do, so it probably exaggerates differences between layers. The slab's free faces can set its gap. The melt's height is fixed by an assumed volume for each oxide, which the added thickness mostly repeats.", "note": "This is one small glass. Its step scatters from glass to glass by 0.6 to 1.2 V, depending on the layer, so only the mean of many is a prediction. A state's shares are as the DFT code divides it among the atoms, and another division would give other shares.", "zero_of_the_shifts": "The blank only adds HfO₂ to HfO₂, which should shift nothing, yet its vacuum step lies 0.41 ± 0.05 V from that of the stack with no layer, for an unknown cause. So the zero of these shifts is unsure by about that much, and those from the blank were mostly more negative than the measured ones.", "threshold_shift_of_all_cells_V": {"mean": -0.661, "standard_error": 0.072, "cells": 127, "mean_from_the_stack_with_no_layer": -0.252}, "r2SCAN": {"vacuum_step_hafnia_less_silica_eV": -1.358, "slab_gap_eV": 3.646, "highest_filled_state_shares": {"O": 0.88, "Si": 0.02, "Hf": 0.02, "Mg": 0.01, "Po": 0.08}, "lowest_empty_state_shares": {"O": 0.48, "Si": 0.03, "Hf": 0.02, "Mg": 0.01, "Po": 0.47}, "threshold_shift_V": -0.385, "largest_force_left_eV_per_angstrom": 0.081, "dopants": {"Mg": {"effective_coordination_number": 4.39, "oxygen_bond_angstrom": 2.02, "share_of_its_oxygens_on_Si": 0.32, "share_of_its_oxygens_on_Hf": 0.6}, "Po": {"effective_coordination_number": 3.91, "oxygen_bond_angstrom": 2.092, "share_of_its_oxygens_on_Si": 0.32, "share_of_its_oxygens_on_Hf": 0.45}}, "Si_O_Si_bridges": 41, "oxygens_on_one_Si": 14, "O_O_bonds": 0}, "structure_from_the_learned_potentials": {"cell_angstrom": [10.5, 10.5, 30.0], "elements": "O O O O Si O O Si Si Si O O Si O O O O Si Si O O O O O Si Si O Si O O O O O Si Si Si O Si Si Si Si O O O O O O Si O O O O O O O O O O Si Si Si O O Si O O Si O O O Si O O O O O Hf O O Hf O O O O Hf O O O O O O O Hf O Hf O Hf O O Hf O O Hf Hf Hf Hf O Hf Hf O O Hf O O Hf O O O O O O Hf Hf O Hf O O O O O Hf Hf Hf O O Hf O Hf O O Hf O O O O Mg Mg Mg O Mg O Po Po O O O O O O O Mg Mg O O O O O O O O Po Po Po Po", "tags": "101101000001100010010001011001010111111110001101100101011110111010010001211112222122122111112211122211121112211212122121211121121212222212211222111111111111111111111111111111", "positions_angstrom": [[2.498, 6.349, 10.294], [8.428, 9.501, 7.414], [1.392, 2.569, 9.468], [0.173, 6.81, 16.251], [6.46, 1.243, 5.938], [8.892, 9.168, 11.907], [7.334, 5.438, 5.655], [0.918, 10.482, 6.452], [5.293, 10.36, 8.182], [8.407, 6.592, 6.113], [3.147, 2.494, 6.021], [0.326, 3.821, 12.769], [7.583, 8.428, 11.309], [2.041, 4.934, 5.991], [6.105, 4.55, 7.905], [6.341, 0.931, 7.53], [5.106, 10.42, 9.769], [0.314, 2.493, 8.265], [7.405, 8.448, 8.11], [1.594, 0.003, 10.053], [0.814, 1.424, 7.174], [8.409, 8.034, 5.283], [5.873, 8.886, 7.721], [4.839, 5.277, 10.078], [0.693, 5.272, 6.859], [4.882, 9.334, 10.948], [6.26, 9.24, 11.779], [3.574, 0.929, 6.066], [9.287, 2.164, 8.658], [5.375, 2.767, 9.663], [3.861, 0.274, 7.542], [5.238, 1.582, 11.917], [2.281, 0.068, 5.554], [0.54, 9.547, 9.24], [1.074, 8.106, 15.775], [0.185, 5.366, 12.384], [6.419, 10.112, 17.177], [1.024, 6.531, 9.704], [9.098, 1.213, 10.001], [7.869, 6.609, 13.555], [3.891, 2.158, 12.619], [7.872, 6.982, 7.605], [10.147, 10.115, 5.503], [5.003, 0.852, 5.268], [4.559, 7.941, 10.184], [0.52, 8.061, 9.838], [0.218, 3.897, 7.524], [6.328, 2.381, 10.956], [2.481, 1.865, 11.776], [9.927, 5.966, 6.088], [1.153, 6.205, 8.086], [7.47, 6.941, 11.993], [7.592, 0.254, 5.277], [1.1, 9.245, 16.853], [3.555, 4.084, 8.032], [7.586, 1.369, 10.552], [4.354, 6.4, 12.305], [6.865, 3.635, 11.752], [1.351, 1.494, 10.684], [6.264, 4.364, 6.273], [4.02, 6.518, 10.74], [9.595, 10.25, 9.489], [0.059, 5.692, 10.771], [4.898, 4.13, 8.945], [10.26, 1.547, 11.141], [6.743, 2.852, 5.823], [3.355, 4.049, 6.406], [1.416, 6.234, 12.999], [0.94, 9.397, 7.656], [4.732, 4.597, 5.718], [8.635, 9.6, 5.805], [7.578, 8.376, 9.708], [4.606, 9.588, 22.917], [8.794, 7.801, 21.04], [9.064, 0.799, 21.139], [7.291, 6.303, 18.485], [9.559, 2.471, 20.198], [7.375, 0.842, 24.676], [2.077, 9.587, 22.711], [0.835, 2.589, 24.299], [7.374, 7.844, 24.688], [0.796, 4.054, 20.606], [7.374, 4.337, 24.683], [4.931, 4.343, 24.725], [9.318, 9.585, 13.758], [4.931, 7.837, 24.728], [4.61, 2.591, 22.912], [6.095, 7.455, 20.55], [4.589, 2.435, 19.44], [1.622, 4.562, 15.294], [2.633, 3.478, 18.302], [6.015, 4.825, 20.615], [6.08, 2.589, 24.305], [9.853, 9.588, 22.92], [2.528, 2.726, 20.371], [4.039, 3.713, 13.007], [6.177, 2.757, 20.632], [4.933, 0.841, 24.728], [7.326, 6.097, 22.727], [6.078, 9.588, 24.309], [2.565, 7.464, 15.399], [8.626, 8.549, 18.16], [9.148, 6.747, 17.611], [0.829, 6.089, 24.301], [9.329, 9.623, 19.877], [2.73, 9.655, 20.159], [3.125, 0.835, 21.121], [3.492, 7.839, 23.196], [6.074, 6.09, 24.309], [8.624, 4.255, 21.099], [7.626, 2.456, 19.351], [8.739, 7.841, 23.21], [4.802, 6.121, 18.329], [7.324, 9.59, 22.723], [7.714, 6.047, 20.504], [4.608, 6.091, 22.909], [10.187, 4.343, 24.73], [4.685, 9.327, 19.383], [2.128, 7.842, 24.675], [5.804, 0.954, 21.377], [9.855, 6.092, 22.915], [4.424, 6.149, 20.269], [5.89, 9.582, 21.065], [6.18, 7.633, 16.457], [3.494, 4.34, 23.193], [9.745, 5.846, 19.245], [3.457, 4.445, 21.092], [2.081, 2.592, 22.711], [2.388, 6.161, 19.211], [2.128, 4.336, 24.668], [6.23, 5.732, 16.603], [3.496, 0.839, 23.194], [8.742, 4.341, 23.208], [10.188, 0.84, 24.728], [9.857, 2.593, 22.916], [0.833, 9.587, 24.3], [0.864, 1.814, 19.762], [8.745, 0.84, 23.205], [2.128, 0.837, 24.664], [0.821, 9.258, 19.794], [6.348, 8.524, 18.314], [2.078, 6.096, 22.715], [10.186, 7.837, 24.732], [7.33, 2.595, 22.722], [3.613, 9.685, 11.894], [3.149, 5.278, 17.562], [10.046, 5.21, 15.237], [0.82, 0.436, 17.784], [10.006, 1.038, 14.128], [7.599, 1.036, 17.892], [9.883, 3.244, 15.385], [8.147, 2.186, 14.569], [1.1, 2.576, 14.482], [5.007, 9.093, 14.357], [0.454, 8.696, 14.371], [8.31, 5.52, 16.273], [9.365, 5.856, 13.388], [9.464, 0.699, 18.524], [7.756, 0.116, 14.574], [2.738, 0.487, 18.492], [6.588, 9.259, 15.383], [5.694, 4.914, 12.552], [7.253, 9.865, 19.7], [3.424, 7.88, 21.095], [4.433, 4.969, 16.038], [3.68, 1.27, 13.998], [7.442, 2.321, 16.382], [8.093, 8.016, 14.375], [6.694, 5.684, 14.187], [1.746, 1.693, 16.387], [3.056, 5.694, 14.22], [3.269, 9.702, 13.899], [0.888, 6.07, 20.575], [3.64, 1.945, 17.431]]}, "structure_after_r2SCAN": {"cell_angstrom": [10.5, 10.5, 30.0], "elements": "O O O O Si O O Si Si Si O O Si O O O O Si Si O O O O O Si Si O Si O O O O O Si Si Si O Si Si Si Si O O O O O O Si O O O O O O O O O O Si Si Si O O Si O O Si O O O Si O O O O O Hf O O Hf O O O O Hf O O O O O O O Hf O Hf O Hf O O Hf O O Hf Hf Hf Hf O Hf Hf O O Hf O O Hf O O O O O O Hf Hf O Hf O O O O O Hf Hf Hf O O Hf O Hf O O Hf O O O O Mg Mg Mg O Mg O Po Po O O O O O O O Mg Mg O O O O O O O O Po Po Po Po", "tags": "101101000001100010010001011001010111111110001101100101011110111010010001211112222122122111112211122211121112211212122121211121121212222212211222111111111111111111111111111111", "positions_angstrom": [[2.483, 6.317, 10.292], [8.428, 9.501, 7.414], [1.386, 2.563, 9.473], [0.203, 6.704, 16.112], [6.46, 1.243, 5.938], [8.867, 9.141, 11.87], [7.334, 5.438, 5.655], [0.918, 10.482, 6.452], [5.293, 10.36, 8.182], [8.407, 6.592, 6.113], [3.147, 2.494, 6.021], [0.261, 3.76, 12.766], [7.552, 8.401, 11.295], [2.041, 4.934, 5.991], [6.105, 4.55, 7.905], [6.341, 0.931, 7.53], [5.1, 10.395, 9.77], [0.314, 2.493, 8.265], [7.405, 8.448, 8.11], [1.583, -0.018, 10.051], [0.814, 1.424, 7.174], [8.409, 8.034, 5.283], [5.873, 8.886, 7.721], [4.837, 5.247, 10.116], [0.693, 5.272, 6.859], [4.859, 9.301, 10.937], [6.222, 9.187, 11.796], [3.574, 0.929, 6.066], [9.287, 2.164, 8.658], [5.363, 2.758, 9.659], [3.861, 0.274, 7.542], [5.224, 1.534, 11.895], [2.281, 0.068, 5.554], [0.531, 9.528, 9.234], [1.1, 8.0, 15.646], [0.159, 5.293, 12.319], [6.434, 10.02, 17.076], [1.012, 6.512, 9.693], [9.086, 1.193, 9.978], [7.864, 6.548, 13.492], [3.878, 2.122, 12.58], [7.872, 6.982, 7.605], [10.147, 10.115, 5.503], [5.003, 0.852, 5.268], [4.552, 7.907, 10.162], [0.52, 8.044, 9.843], [0.218, 3.897, 7.524], [6.319, 2.333, 10.936], [2.452, 1.816, 11.776], [9.927, 5.966, 6.088], [1.153, 6.205, 8.086], [7.452, 6.896, 11.934], [7.592, 0.254, 5.277], [1.121, 9.157, 16.703], [3.555, 4.084, 8.032], [7.566, 1.322, 10.513], [4.326, 6.399, 12.308], [6.877, 3.561, 11.764], [1.327, 1.471, 10.67], [6.264, 4.364, 6.273], [3.998, 6.504, 10.737], [9.588, 10.23, 9.479], [0.04, 5.632, 10.71], [4.898, 4.13, 8.945], [10.24, 1.525, 11.126], [6.743, 2.852, 5.823], [3.355, 4.049, 6.406], [1.395, 6.13, 12.948], [0.94, 9.397, 7.656], [4.732, 4.597, 5.718], [8.635, 9.6, 5.805], [7.553, 8.375, 9.701], [4.67, 9.462, 22.75], [8.848, 7.673, 20.873], [9.157, 0.67, 20.973], [7.34, 6.171, 18.337], [9.626, 2.356, 20.053], [7.438, 0.716, 24.509], [2.141, 9.46, 22.543], [0.898, 2.463, 24.132], [7.438, 7.718, 24.521], [0.86, 3.912, 20.427], [7.438, 4.211, 24.515], [4.995, 4.216, 24.558], [9.343, 9.521, 13.706], [4.995, 7.71, 24.56], [4.674, 2.465, 22.744], [6.137, 7.322, 20.367], [4.669, 2.285, 19.242], [1.661, 4.461, 15.26], [2.691, 3.295, 18.122], [6.075, 4.688, 20.48], [6.143, 2.463, 24.138], [9.917, 9.462, 22.752], [2.571, 2.583, 20.198], [4.02, 3.688, 12.915], [6.217, 2.624, 20.486], [4.996, 0.715, 24.56], [7.39, 5.971, 22.56], [6.142, 9.462, 24.141], [2.599, 7.402, 15.265], [8.652, 8.425, 17.986], [9.175, 6.626, 17.464], [0.893, 5.963, 24.134], [9.382, 9.497, 19.708], [2.779, 9.507, 20.017], [3.165, 0.712, 20.949], [3.555, 7.713, 23.029], [6.138, 5.964, 24.141], [8.716, 4.151, 20.932], [7.689, 2.329, 19.234], [8.802, 7.714, 23.043], [4.86, 5.901, 18.175], [7.388, 9.464, 22.556], [7.768, 5.923, 20.349], [4.672, 5.965, 22.741], [10.251, 4.217, 24.562], [4.736, 9.199, 19.255], [2.192, 7.716, 24.507], [5.842, 0.833, 21.25], [9.918, 5.966, 22.748], [4.479, 5.997, 20.109], [5.959, 9.468, 20.924], [6.186, 7.516, 16.333], [3.558, 4.214, 23.026], [9.835, 5.761, 19.088], [3.514, 4.293, 20.922], [2.145, 2.465, 22.543], [2.443, 6.002, 19.063], [2.192, 4.21, 24.5], [6.25, 5.614, 16.464], [3.56, 0.713, 23.026], [8.806, 4.215, 23.041], [10.252, 0.714, 24.561], [9.921, 2.467, 22.748], [0.897, 9.46, 24.133], [0.916, 1.669, 19.545], [8.809, 0.714, 23.038], [2.192, 0.711, 24.497], [0.87, 9.095, 19.634], [6.382, 8.414, 18.182], [2.142, 5.969, 22.548], [10.249, 7.711, 24.565], [7.394, 2.469, 22.554], [3.583, 9.62, 11.886], [3.174, 5.097, 17.412], [10.085, 5.08, 15.116], [0.877, 0.336, 17.677], [10.067, 0.938, 14.03], [7.635, 0.938, 17.752], [9.894, 3.107, 15.381], [8.178, 2.099, 14.497], [1.106, 2.482, 14.449], [4.905, 9.179, 14.445], [0.481, 8.587, 14.239], [8.336, 5.401, 16.118], [9.342, 5.796, 13.31], [9.495, 0.549, 18.35], [7.771, 0.062, 14.508], [2.814, 0.294, 18.317], [6.593, 9.176, 15.287], [5.692, 4.898, 12.444], [7.315, 9.741, 19.567], [3.456, 7.721, 20.929], [4.449, 4.858, 15.854], [3.645, 1.256, 13.969], [7.361, 2.255, 16.259], [8.091, 7.955, 14.309], [6.675, 5.625, 14.096], [1.82, 1.52, 16.226], [3.063, 5.607, 14.142], [3.202, 9.705, 13.868], [0.962, 5.922, 20.411], [3.71, 1.758, 17.3]]}, "run_times": ["melt and quench of 2 cells with the learned potential PET-MAD, 64 runs (174 atoms): 2,159 to 5,844 s each on 4 vCPUs (AMD EPYC, Intel Xeon).", "r²SCAN relaxation, 128 runs (174 atoms): 508 to 2,954 s each on 16 vCPUs (AMD EPYC, Intel Xeon).", "HSE06 single point, 4 runs (174 atoms): 959 to 1,443 s each on 16 vCPUs (AMD EPYC)."]}